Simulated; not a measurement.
{"material": "amorphous Sb₂₉As₂₁Se₃₂Te₁₈", "family": "selector and phase-change alloys", "design": {"base": "Se", "second": "Te", "second_percent": 18, "third": "Sb", "third_percent": 29, "fourth": "As", "fourth_percent": 21}, "nominal_atomic_percent": {"As": 21.0, "Sb": 29.0, "Se": 32.0, "Te": 18.0}, "method": "A learned potential (a NEP) cooled 6 melts of about 100 atoms (starting temperature 1200 K) at 0.7 K/ps, under 0.3 GPa, and another, PET-MAD, annealed them. r²SCAN+rVV10 then relaxed each glass's atoms and volume at 0 K. The melts were cooled under a load, which was chosen to bring six trial glasses near their measured densities. So fast a quench leaves more disorder than a real glass has, and the composition may really crystallise or unmix. VASP then calculated the cells in r²SCAN+rVV10 at one k-point, without spin. A cell counts as relaxed if no force is over 0.15 eV/Å. A learned potential proposes how the ions follow a strain or a field, and directions in which it slides are pinned. That can leave one cell's modulus a fifth too high. The moduli are Voigt's averages, an upper bound. Neighbours are counted within 0.4 Å of the sum of their covalent radii but not across four-membered rings, and their means are over the atoms. The mean bond length averages each kind of bond's median. The formation energy is from the elements' crystals and molecules, whose runs had their own cutoff and k-meshes, with no correction. The electrons' responses are plain r²SCAN's. The spectrum is of independent electrons on a finer mesh, with the empty bands raised by HSE06's shift. Tauc's line is fitted where α is 100,000 to 400,000 per cm. The index is at 1550 nm, from that spectrum alone. The index leaves out the defects' absorption, below the Tauc gap or under 0.25 eV in r²SCAN. A nearly gapless cell's index can be a fifth from the others'.", "check_against_measurements": {"summary": "Against measurements on chalcogenide films and glasses, this method's mean error, and its root-mean-square error in a change, were: density 3% low and 4% (32 cases, and 1 with no value); Young's modulus 14% low and 20% (32 cases); index 7% high and 11% (18 cases); dielectric constant κ 4% high and 24% (8 cases, and 2 with no value); Tauc gap 22% low and 29% (27 cases). Over amorphous materials of all sorts, they were 1% high and 2% for 50 bond lengths, and 1% high and 13% for 53 coordination numbers. Between like materials the Tauc gap did no better than predicting no change. There were too few cases to judge dielectric constant κ. No formation energy or thermal conductivity was compared.", "properties": {"density": {"bar": "met", "least_change_taken_as_resolved": "10%"}, "Young's modulus": {"bar": "missed, with an error in a change of 20%, against a bar of 13% and 44% for predicting no change", "least_change_taken_as_resolved": "22%"}, "refractive index": {"bar": "missed, with an error in a change of 11%, against a bar of 3.5% and 22% for predicting no change", "least_change_taken_as_resolved": "13%"}, "mean bond length": {"bar": "missed, with an error in a change of 2.7% among films, against a bar of 2% and 22% for predicting no change", "least_change_taken_as_resolved": "4%"}, "mean coordination number": {"bar": "missed, with an error in a change of 13% (15% among films), against a bar of 10% and 69% for predicting no change", "least_change_taken_as_resolved": "17%"}}, "failed": {"Tauc gap, between like materials": "an error in a change of 29%, against a bar of 9% and 24% for predicting no change"}}, "remarks": ["Tauc's line is fitted to the cells' mean r²SCAN spectrum of independent electrons, raised by that much, where α is 100,000 to 400,000 cm⁻¹."], "density_g_per_cm3": {"mean": 5.341, "standard_error": 0.023, "cells": 6}, "youngs_modulus_gpa": {"mean": 20.295, "standard_error": 0.661, "cells": 6}, "refractive_index": {"mean": 3.95, "standard_error": 0.08, "cells": 4}, "static_dielectric_constant": {"mean": 24.314, "standard_error": 0.315, "cells": 2}, "tauc_gap_ev": {"mean": 0.923, "standard_error": 0.044, "cells": 4}, "mean_coordination": {"mean": 2.627, "standard_error": 0.021, "cells": 6}, "mean_bond_length_angstrom": {"mean": 2.669, "standard_error": 0.005, "cells": 6}, "formation_energy_ev_per_atom": {"mean": -0.047, "standard_error": 0.003, "cells": 6}, "reuss_lower_bound_on_youngs_modulus_gpa": 15.641, "neighbours": {"As": {"As": {"number": 1.365, "median_distance_angstrom": 2.497}, "Sb": {"number": 0.579, "median_distance_angstrom": 2.722}, "Se": {"number": 0.651, "median_distance_angstrom": 2.421}, "Te": {"number": 0.437, "median_distance_angstrom": 2.655}}, "Sb": {"As": {"number": 0.42, "median_distance_angstrom": 2.722}, "Sb": {"number": 0.069, "median_distance_angstrom": 2.989}, "Se": {"number": 1.816, "median_distance_angstrom": 2.651}, "Te": {"number": 0.914, "median_distance_angstrom": 2.882}}, "Se": {"As": {"number": 0.427, "median_distance_angstrom": 2.421}, "Sb": {"number": 1.646, "median_distance_angstrom": 2.651}}, "Te": {"As": {"number": 0.509, "median_distance_angstrom": 2.655}, "Sb": {"number": 1.472, "median_distance_angstrom": 2.882}, "Te": {"number": 0.167, "median_distance_angstrom": 2.831}}}, "spectrum": {"note": "Near and below the gap it includes the defect states that so fast a quench leaves.", "photon_energy_ev": [0.4, 0.9, 1.4, 1.9, 2.4, 2.9, 3.4, 3.9], "epsilon_2": [0.902, 1.293, 4.984, 10.897, 14.728, 16.527, 16.084, 14.528]}, "notes_on_the_results": {"remarks": ["Cell 1 gave no response to a field. Its Born charges missed their sum rule by over 0.1 e an atom, as a stalled run's can, and it is left out.", "Cell 4 gave no response to a field. Its ε∞ was very uneven or far too large, as a level in the gap can make it, and is left out.", "HSE06's highest filled and lowest empty levels at Γ, which may be a defect's, lie 1.02, 1.19, 1.16, 0.60 eV apart in the cells. It puts the six levels on each side of the gap 0.33 eV further apart, on average, than r²SCAN does.", "The cells' own indices are 4.060, 3.798, 3.824, 4.108, and those cells' mean density is 5.339 g/cm³."]}, "run_times": ["melt and quench on a learned NEP in LAMMPS, and an anneal on PET-MAD-S 1.6, 6 runs (100 atoms): 994 to 1,260 s each on 4 vCPUs (AMD EPYC).", "r²SCAN+rVV10 relaxation in VASP, 6 runs (100 atoms): 467 to 1,822 s each on 16 vCPUs (AMD EPYC, Intel Xeon).", "r²SCAN response to a field in VASP, 4 runs (100 atoms): 1,125 to 6,830 s each on 16 vCPUs (AMD EPYC, Intel Xeon).", "r²SCAN+rVV10 elastic constants in VASP, 6 runs (100 atoms): 526 to 1,027 s each on 16 vCPUs (AMD EPYC, Intel Xeon).", "HSE06 levels in VASP, 4 runs (100 atoms): 186 to 325 s each on 16 vCPUs (AMD EPYC, Intel Xeon).", "r²SCAN optical spectrum in VASP, 4 runs (100 atoms): 519 to 795 s each on 16 vCPUs (AMD EPYC).", "r²SCAN+rVV10 force constants in VASP, 3 runs (100 atoms): 493 to 1,014 s each on 16 vCPUs (AMD EPYC)."]}